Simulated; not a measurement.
{"subject": "Diffusion of one Ta adatom on Pt(111)", "series": ["Adatoms on Pt(111), in which the adatom changes", "Ta adatoms on metals' close-packed faces, in which the substrate's metal changes"], "substrate": "The cell has Pt₆₄ and one adatom, in 11.10 × 11.10 Å at 60°, and is 22.3 Å high. It was cut from the fcc crystal (a = 3.926 Å in r²SCAN+rVV10), with close-packed rows along x, and its lowest 32 atoms are held. The clean slab was relaxed in each semilocal method, also from one random shake, which found nothing lower by over 0.02 eV. No other reconstruction was tried, whatever the real face does.", "method": {"r²SCAN+rVV10": "Plane-wave PAW in the DFT code, with a cutoff of 570 eV (the middle of a smooth one), 3 × 3 k-points centred on Γ, Gaussian smearing of 0.15 eV extrapolated to zero, and a dipole correction. Sites and saddles were run without spin, unless a test of each found a lower magnetic state. Each site and saddle is converged to 0.03 eV/Å on DFT's own forces, and each saddle's DFT curvature along its path is negative or nearly zero, unless a doubt says otherwise. Forces had an SCF tolerance of 1e-6 eV an atom, which is looser than the default. Each energy had the default, and the program's search for lower electronic states.", "PBEsol": "Converged in the same way at its own lattice constant (-0.2%), with a cutoff of 420 eV. Its points began at r²SCAN+rVV10's, and it had no search of its own for other sites or paths.", "RPBE": "Converged in the same way at its own lattice constant (+1.7%), with a cutoff of 420 eV. Its points began at r²SCAN+rVV10's, and it had no search of its own for other sites or paths.", "search": "The learned potential PET-MAD-S v1.6.0 and then PET-OMAD-S v1.0.0, corrected to this case's 15 r²SCAN+rVV10 points, proposed the structures. From 6 unlike places it found 2 sites and traced 2 paths between sites, and 4 exchanges with one surface atom, of which DFT followed the lowest if it came within about 0.6 eV of the hops. Every energy here is DFT's, but which sites a saddle joins, and the stability of each point in other directions, rest on that corrected potential. An exchange that DFT didn't follow can still end far below the adatom's lowest site.", "left_out": "The energies have no zero-point or thermal part, and no spin–orbit coupling. The cell is neutral, and the surface has no defects but those named."}, "known_errors": ["Against 87 measured barriers on flat faces, mostly of metals, r²SCAN+rVV10's median error is 26% (0.08 eV), more often too high than too low, which misses our mark of 20%. Between cases that share an adatom or a substrate and differ by over 0.1 eV, it has the right order in 169 of 186 pairs, with a mean error of 47% of the mean difference. The measurements have errors too, and those of different laboratories sometimes differ severalfold. On the 67 that all three have, the median errors are 25% in r²SCAN+rVV10, 26% in PBEsol and 19% in RPBE.", "Against 26 measured adsorption energies of metal atoms, nearly all on metals, r²SCAN+rVV10's median error is 26% (0.53 eV; always guessing the measured median gives 15%), and it binds too strongly in 21. That misses our mark of 10%.", "A harder search from other starts, begun on another potential, was made for 24 random cases of this sort. It changed none of 31 barriers by over 0.03 eV, and 2 more had a value in only one of the searches. Rearranged structures are only met by chance, and it met one over 0.1 eV below the usual search's lowest in 1 of those cases. In one its lowest site was 1.6 eV (20%) higher.", "In 15 random cases on flat metals, two more layers with a finer k-mesh and more vacuum changed barriers by a mean of 0.01 eV (2% of their mean size) and at most 0.03 eV, and adsorption energies by a mean of 0.04 eV (1% or less of their mean size) and at most 0.14 eV. In 1 case the larger cell gave no barrier. In one more the two cells' lowest sites were unlike structures, 2.8 eV apart.", "In 11 random cases on flat metals, a wider cell changed barriers by a mean of 0.01 eV (3% of their mean size) and at most 0.07 eV, and adsorption energies by a mean of 0.04 eV (1% of their mean size) and at most 0.11 eV. In one more the two cells' lowest sites were unlike structures, 1.1 eV apart."], "meanings": "An adsorption energy is from the clean slab and the free atom, and is negative where the atom binds. A barrier for hopping is the highest saddle on the lowest route that was found from the adatom's lowest site to a copy of it, less that site's energy. A structure counts as rearranged, and not as a site, if an atom of the slab has left its place, or if the adatom lies over 2 Å below where it would touch the slab from above (by covalent radii).", "doubts": ["Some of these results are doubtful; see the notes after them."], "energies_eV": {"barrier for hopping, in the easiest direction": {"r²SCAN+rVV10": 0.246, "PBEsol": 0.258, "RPBE": 0.226}, "adsorption energy": {"r²SCAN+rVV10": -8.315, "PBEsol": -8.718, "RPBE": -7.456}}, "agreement_between_methods": ["The barrier for hopping spans 0.032 eV among these 3 methods, or 13% of their mean size.", "The adsorption energy spans 1.262 eV among these 3 methods, or 15% of their mean size.", "They agree on the sign of each energy that more than one of them gives."], "rates_per_second": {"about": "At 25, 100, 250 and 400 °C, for crossing one copy of that saddle from the site that its barrier counts from, by transition-state theory with no tunnelling or recrossing. Every method takes r²SCAN+rVV10's prefactors, which treat the adatom alone, on a held slab, as a quantum harmonic oscillator. The prefactors haven't been checked against measurements, and an error of 0.1 eV in a barrier changes a rate 49-fold at 25 °C and 5.6-fold at 400 °C.", "hopping, in the easiest direction": {"prefactor": "3.3e12, 3.3e12, 3.3e12, 3.3e12 (from vibrations of 3.9, 3.9 and 5.7 THz at the site, and 4.5 and 5.8 THz across the saddle)", "r²SCAN+rVV10": "2.3e8, 1.6e9, 1.4e10, 4.7e10", "PBEsol": "1.4e8, 1.1e9, 1.1e10, 3.9e10", "RPBE": "5.0e8, 2.9e9, 2.2e10, 6.7e10", "fastest_over_slowest": "3.5, 2.7, 2, 1.7"}}, "routes_in_r²SCAN+rVV10": {"barrier for hopping, in the easiest direction": "Routes of this height span the whole plane. On the corrected potential one of them has 2 moves, of 1.6 and 1.6 Å, and advances by (2.8, 0.0) Å."}, "sites_and_saddles_in_r²SCAN+rVV10": {"lowest site": {"place": "an fcc hollow (above no atom of the second layer)", "nearest_neighbours_A": "3 Pt at 2.36", "height_over_the_clean_slab's_outermost_atom_A": 1.66, "most_displaced_atom_of_the_slab": "Pt, by 0.24 Å", "adatom's_Bader_charge_e": 1.44, "adatom's_Hirshfeld_moment_muB": 0.0, "change_in_the_work_function_eV": -1.19, "atoms_around_the_adatom_A": "Ta 0.00 0.00 0.00; Pt 1.56 -0.90 -1.52; Pt 0.00 1.80 -1.52; Pt -1.56 -0.90 -1.52; Pt 2.79 1.61 -1.64; Pt 0.00 -3.22 -1.64; Pt -2.79 1.61 -1.64; Pt -1.37 0.79 -3.87; Pt 0.00 -1.58 -3.87; Pt 1.37 0.79 -3.87"}, "saddle of the hop": {"energy_over_the_lowest_site_eV": 0.246, "place": "a bridge", "nearest_neighbours_A": "2 Pt at 2.33, 1 Pt at 2.60, 1 Pt at 2.71", "height_over_the_clean_slab's_outermost_atom_A": 1.63, "most_displaced_atom_of_the_slab": "Pt, by 0.32 Å", "adatom's_Bader_charge_e": 1.47, "adatom's_Hirshfeld_moment_muB": 0.0, "change_in_the_work_function_eV": -1.16, "adatom's_rough_share_of_the_motion_along_the_path": 0.82, "atoms_around_the_adatom_A": "Ta 0.00 0.00 0.00; Pt 0.77 1.47 -1.64; Pt -0.89 -1.40 -1.64; Pt 1.93 -1.12 -1.33; Pt -2.03 1.17 -1.36; Pt -0.76 0.44 -3.83; Pt 3.48 1.26 -1.63; Pt 0.64 -3.65 -1.63; Pt -3.59 -1.20 -1.63; Pt -0.76 3.71 -1.63"}, "other site 1": {"energy_over_the_lowest_site_eV": 0.067, "place": "an hcp hollow (above an atom of the second layer)", "nearest_neighbours_A": "3 Pt at 2.36", "height_over_the_clean_slab's_outermost_atom_A": 1.64, "most_displaced_atom_of_the_slab": "Pt, by 0.21 Å", "adatom's_Bader_charge_e": 1.45, "adatom's_Hirshfeld_moment_muB": 0.0, "change_in_the_work_function_eV": -1.22, "atoms_around_the_adatom_A": "Ta 0.00 0.00 0.00; Pt 1.55 0.89 -1.54; Pt 0.00 -1.79 -1.54; Pt -1.55 0.89 -1.54; Pt 2.80 -1.62 -1.62; Pt 0.00 3.24 -1.62; Pt -2.80 -1.62 -1.62; Pt 0.00 0.00 -3.82"}}, "clean_surface": {"work_function_eV": {"r²SCAN+rVV10": 5.83, "PBEsol": 5.81, "RPBE": 5.55}, "top_layer's_d_band_centre_from_the_Fermi_level_eV": {"r²SCAN+rVV10": {"Pt": -2.36}}}, "free_atom": {"moment_muB": {"r²SCAN+rVV10": 3.0, "PBEsol": 3.0, "RPBE": 3.0}}, "notes_on_the_results": {"doubts": ["For the lowest site, saddle of the hop, other site 1 and clean slab, the program warned in r²SCAN+rVV10 that it couldn't rule out a lower magnetic state."]}, "run_times": ["r²SCAN+rVV10 relaxation of a bulk metal in the DFT code (1 atoms): 10 s on 8 vCPUs (AMD EPYC).", "r²SCAN+rVV10 relaxation of a clean slab (64 atoms): 1,161 s on 16 vCPUs (AMD EPYC).", "search for sites and paths on the learned potential PET-MAD-S v1.6.0 (65 atoms): 389 s on 8 vCPUs (AMD EPYC).", "r²SCAN+rVV10 single points that steer the search in the DFT code, 4 runs (65 atoms): 239 to 601 s each on 16 vCPUs (AMD EPYC 9755, Intel Xeon).", "search for sites and paths on the learned potential PET-OMAD-S v1.0.0, corrected to the DFT points so far, 3 runs (65 atoms): 91 to 161 s each on 8 vCPUs (AMD EPYC).", "r²SCAN+rVV10 points that settle a minimum, and its search for lower states, in the DFT code, 2 runs (65 atoms): 1,800 to 1,960 s each on 16 vCPUs (AMD EPYC).", "r²SCAN+rVV10 points that settle a saddle, and its search for lower states, in the DFT code (65 atoms): 2,156 s on 16 vCPUs (AMD EPYC).", "r²SCAN+rVV10 single point of a clean slab, with the search for lower states, in the DFT code (64 atoms): 1,027 s on 16 vCPUs (AMD EPYC).", "r²SCAN+rVV10 states of a free atom in the DFT code (1 atoms): 64 s on 8 vCPUs (AMD EPYC).", "r²SCAN+rVV10 single points for the adatom's vibrations in the DFT code, 2 runs (65 atoms): 390 to 911 s each on 16 vCPUs (AMD EPYC, Intel Xeon).", "PBEsol relaxation of a bulk metal in the DFT code (1 atoms): 7 s on 8 vCPUs (AMD EPYC).", "PBEsol relaxation of a clean slab, 2 runs (64 atoms): 21 to 217 s each on 16 vCPUs (AMD EPYC).", "PBEsol single point of a clean slab, with the search for lower states, in the DFT code (64 atoms): 193 s on 16 vCPUs (AMD EPYC).", "PBEsol states of a free atom in the DFT code (1 atoms): 16 s on 8 vCPUs (AMD EPYC).", "PBEsol points that settle a minimum, and its search for lower states, in the DFT code, 2 runs (65 atoms): 298 to 394 s each on 16 vCPUs (Intel Xeon).", "PBEsol points that settle a saddle, and its search for lower states, in the DFT code (65 atoms): 348 s on 16 vCPUs (Intel Xeon).", "RPBE relaxation of a bulk metal in the DFT code (1 atoms): 8 s on 8 vCPUs (AMD EPYC).", "RPBE relaxation of a clean slab, 2 runs (64 atoms): 15 to 217 s each on 16 vCPUs (AMD EPYC).", "RPBE single point of a clean slab, with the search for lower states, in the DFT code (64 atoms): 237 s on 16 vCPUs (AMD EPYC).", "RPBE states of a free atom in the DFT code (1 atoms): 17 s on 8 vCPUs (AMD EPYC).", "RPBE points that settle a minimum, and its search for lower states, in the DFT code, 2 runs (65 atoms): 320 to 346 s each on 16 vCPUs (Intel Xeon, Intel Xeon 6975P-C).", "RPBE points that settle a saddle, and its search for lower states, in the DFT code (65 atoms): 562 s on 16 vCPUs (Intel Xeon)."]}